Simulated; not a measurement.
{"formula": "Sc3BO6", "space_group": "Cmc2_1", "property": "Pockels effect", "method": {"name": "r²SCAN perturbation theory for χ⁽²⁾, the Raman tensors, the Born charges and the vibrations at Γ, in a clamped cell at 0 K and at low optical frequency", "program": "The DFT code, with our own scripts for combining those by Veithen, Gonze and Ghosez's formula", "known_error": "In our tests on ten bulk crystals with gaps over 1.5 eV in r²SCAN, a main entry was typically 16% from the measured one and 0.6 to 1.3 times it, but three or four times off against films of AlN and GaN, and other entries were rougher."}, "notes": ["r is in Voigt's notation, with x, y and z along a, b and c. Symmetry gives the entries that aren't listed, and all change sign in the inverted crystal.", "Each largest value is over all polarisations of the light and directions of the field. The field's sense, which isn't given, is the one that makes r positive, and its parts' signs follow that.", "A field E changes the refractive index n by −n³rE/2.", "The remaining notes are on the crystal's structure and ground state.", "The gap in r²SCAN is typically 20 to 30% too narrow, by our tests."], "values": {"largest_r_pm_per_V": 2.12, "largest_n3r_pm_per_V": 17.8, "largest_n3r_over_the_permittivity_along_the_field_pm_per_V": 1.07, "of_the_largest_r": {"light_polarised": "along b", "field": "along c", "electrons_part_pm_per_V": 0.35, "ions_part_pm_per_V": 1.77, "clamped_permittivity_along_the_field": 16.6, "vibrations_that_give_most": [{"frequency_cm-1": 155, "part_pm_per_V": 1.1, "kinetic_energy": "49% on O and 49% on Sc"}, {"frequency_cm-1": 240, "part_pm_per_V": 0.8, "kinetic_energy": "82% on Sc and 17% on O"}, {"frequency_cm-1": 259, "part_pm_per_V": 0.35, "kinetic_energy": "51% on Sc and 47% on O"}]}, "r_pm_per_V": {"r23": -2.12, "r13": -1.23, "r42": -0.86, "r51": -0.83, "r33": 0.52}, "electrons_parts_pm_per_V": {"r23": -0.35, "r13": -0.36, "r42": -0.34, "r51": -0.36, "r33": 0.59}, "ions_parts_pm_per_V": {"r23": -1.77, "r13": -0.87, "r42": -0.53, "r51": -0.47, "r33": -0.07}, "refractive_indices_for_light_polarised": {"along a": 2.08, "along b": 2.031, "along c": 2.077}}, "structure": {"cell": {"a": 8.159, "b": 10.212, "c": 4.84}, "sites": [["Sc", "4a", 0, 0.1021, 0], ["Sc", "8b", 0.1903, 0.3933, 0.0569], ["B", "4a", 0, 0.3044, 0.6066], ["O", "4a", 0, 0.2942, 0.3001], ["O", "4a", 0, 0.4411, 0.72], ["O", "8b", 0.1447, 0.24, 0.742], ["O", "8b", 0.1617, 0.0198, 0.281]], "relaxed_in": "r²SCAN", "starting_structure": "a calculated one from the Alexandria database"}, "ground_state": {"method": "r²SCAN", "program": "dft", "energy_above_hull_meV_per_atom": 56, "magnetic_order": "none"}, "notes_on_the_results": {"notes": ["The electrons' response keeps r²SCAN's own gap, which is about 4.4 eV on its k-mesh, though a mesh can miss the band edges. The cell is clamped, as above its acoustic resonances, so the part that a piezoelectric strain adds is left out.", "The product n³r is largest for about the same light and field as r.", "The ratio of n³r to the clamped permittivity along the field is largest for about the same light and field as r."]}, "run_times": {"this_property": ["r²SCAN DFPT Raman tensors and χ⁽²⁾ with their ground state (20 atoms, 36 k-points, further k-points of its own for the field's response): 27 s on 16 vCPUs (AMD EPYC).", "r²SCAN DFPT Γ-point phonons, permittivity and Born charges with their ground state (20 atoms, 54 k-points, further k-points of its own for the field's response): 3.0 min on 4 vCPUs (Intel Xeon 6975P-C).", "Together these used 19 vCPU-minutes."]}}